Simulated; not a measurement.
{"material": "amorphous SiO₂/largely crystalline HfO₂ with an oxide layer of 50% Ca and 50% Sr", "family": "dipole layers between amorphous silica and largely crystalline hafnia", "design": {"dopant": "Sr", "codopant": "Ca", "share": 50}, "added_cations_1e14_per_cm2": {"Ca": 3.63, "Sr": 3.63}, "method": "Learned potentials made this structure. NEP89 quenched the two films, and PET-MAD relaxed them, and then, with every mass set to 25 u, melted the middle of the stack at 5000 K, held it at 3200 K for 4.5 ps, cooled it to 1400 K in 9 ps and then to 100 K, and relaxed it. r²SCAN at 500 eV (PAW, Γ point, dipole correction) then relaxed it for up to 12 steps, towards 0.12 eV/Å. Atoms tagged 0 stayed where the potentials put them, and those tagged 2 moved as one body. The undoped stacks' and crystalline oxides' values were calculated beforehand in the DFT code, with the same PAW files. A threshold shift is the vacuum step of a blank, which is the same stack with a layer of HfO₂, less this stack's.", "check_against_measurements": "This method missed its check: for six elements, differences between mean shifts were 0.32 V off, where 0.25 was allowed and predicting no change gives 0.44. That supports a large change's direction, and not its size. The other quantities are unchecked. No measured shift was compared for Ca. Measured with Sr alone, in other stacks: the most negative of five caps of unknown dose (Kirsch et al., Applied Physics Letters, 2008), whose shifts were 0.25 to 0.6 V in size (Sivasubramani et al., VLSI Symposium 2007).", "limits": "There is no silicon channel, gate metal or fixed charge, and the layer was put at the interface by hand. The potentials have no explicit long-range electrostatics. PET-MAD's energies favour large dipoles more than r²SCAN's do, so it probably exaggerates differences between layers. The slab's free faces can set its gap. The melt's height is fixed by an assumed volume for each oxide, which the added thickness mostly repeats.", "note": "This is one small glass. Its step scatters from glass to glass by 0.6 to 1.2 V, depending on the layer, so only the mean of many is a prediction. A state's shares are as the DFT code divides it among the atoms, and another division would give other shares.", "zero_of_the_shifts": "The blank only adds HfO₂ to HfO₂, which should shift nothing, yet its vacuum step lies 0.26 ± 0.05 V from that of the stack with no layer, for an unknown cause. So the zero of these shifts is unsure by about that much, and those from the blank were mostly more negative than the measured ones.", "threshold_shift_of_all_cells_V": {"mean": -1.178, "standard_error": 0.075, "cells": 127, "mean_from_the_stack_with_no_layer": -0.917}, "r2SCAN": {"vacuum_step_hafnia_less_silica_eV": -0.673, "slab_gap_eV": 4.54, "highest_filled_state_shares": {"Si": 0.0, "O": 0.94, "Hf": 0.05, "Sr": 0.0, "Ca": 0.0}, "lowest_empty_state_shares": {"Si": 0.0, "O": 0.4, "Hf": 0.59, "Sr": 0.0, "Ca": 0.0}, "threshold_shift_V": -1.111, "largest_force_left_eV_per_angstrom": 0.106, "dopants": {"Ca": {"effective_coordination_number": 4.95, "oxygen_bond_angstrom": 2.357, "share_of_its_oxygens_on_Si": 0.47, "share_of_its_oxygens_on_Hf": 0.53}, "Sr": {"effective_coordination_number": 5.81, "oxygen_bond_angstrom": 2.532, "share_of_its_oxygens_on_Si": 0.64, "share_of_its_oxygens_on_Hf": 0.45}}, "Si_O_Si_bridges": 44, "oxygens_on_one_Si": 9, "O_O_bonds": 0}, "structure_from_the_learned_potentials": {"cell_angstrom": [10.5, 10.5, 29.0], "elements": "Si Si Si O O Si O Si O O O O O Si O Si O Si O O O Si O O Si O O O O O Si Si Si O Si Si O Si O O O O Si O Si O O O O O Si Si O O O Si Si O O O Si O O Si O O O O O O O O O O Hf O Hf Hf Hf O O Hf O O O O O O Hf Hf O Hf Hf O O Hf Hf O O Hf Hf Hf O O O Hf O Hf O Hf Hf O O O O O Hf O O Hf O O O O O O O O O O Hf O O O O O Hf O O Hf O O O Hf Sr O O Sr O Sr Ca Sr Ca Ca O O Ca O O O", "tags": "0111111110000101010111011111001000110011111001111100000000010000100101112111222211211221122121221212212121112212111211221111212112112221212222211111111111111111", "positions_angstrom": [[6.223, 4.49, 6.656], [6.39, 4.286, 9.773], [8.56, 2.45, 10.818], [4.836, 6.836, 14.931], [8.374, 7.641, 11.808], [1.176, 5.689, 10.936], [0.912, 5.033, 9.457], [9.481, 8.663, 12.512], [0.202, 5.151, 12.054], [4.187, 0.811, 6.005], [7.568, 8.087, 6.107], [6.368, 3.982, 8.183], [7.666, 4.291, 5.908], [4.891, 7.263, 13.365], [9.73, 7.758, 7.588], [4.553, 1.461, 12.181], [4.166, 2.169, 8.199], [9.178, 2.391, 13.939], [9.373, 4.705, 7.842], [8.545, 1.265, 14.883], [4.487, 10.392, 12.773], [3.056, 9.598, 12.782], [4.89, 8.663, 6.46], [2.111, 10.042, 13.966], [7.096, 8.749, 12.037], [6.85, 5.819, 9.977], [5.887, 7.96, 11.184], [5.849, 2.076, 12.906], [3.679, 10.112, 8.298], [10.27, 10.38, 7.315], [7.403, 0.014, 9.504], [9.988, 9.17, 8.329], [6.169, 7.696, 6.916], [6.127, 0.39, 8.48], [5.885, 7.105, 9.844], [4.166, 5.392, 11.066], [9.416, 6.224, 5.558], [9.2, 7.764, 6.053], [9.864, 3.186, 10.172], [2.64, 5.045, 11.366], [3.5, 8.017, 13.048], [10.391, 9.37, 11.364], [1.218, 8.847, 10.562], [8.571, 9.499, 9.006], [10.389, 3.931, 8.855], [4.342, 6.53, 9.902], [8.221, 1.384, 9.688], [7.355, 3.501, 10.791], [1.361, 7.271, 10.818], [9.072, 1.979, 12.263], [9.216, 4.729, 6.212], [3.746, 9.859, 6.678], [6.428, 7.874, 8.539], [5.076, 3.48, 6.05], [2.205, 9.547, 6.138], [0.645, 10.102, 5.982], [0.906, 2.618, 6.313], [0.977, 9.071, 8.949], [0.717, 1.18, 5.51], [4.931, 4.09, 10.495], [3.995, 2.358, 6.579], [5.842, 6.102, 6.617], [2.51, 2.918, 6.187], [4.596, 0.791, 8.961], [4.53, 1.159, 10.533], [0.59, 2.769, 7.933], [10.373, 3.712, 5.636], [2.45, 9.642, 11.242], [10.183, 8.895, 5.287], [8.257, 9.638, 13.068], [3.229, 2.176, 12.736], [4.92, 5.837, 12.501], [9.722, 4.704, 21.891], [8.164, 2.958, 18.893], [6.547, 7.49, 15.923], [2.426, 3.855, 16.639], [0.973, 0.569, 22.184], [6.222, 8.477, 23.281], [2.718, 3.231, 23.283], [6.222, 9.951, 21.891], [5.651, 3.992, 16.086], [9.633, 1.843, 19.562], [6.221, 1.979, 21.698], [1.017, 0.731, 20.086], [0.665, 2.946, 18.881], [4.47, 1.934, 23.656], [0.971, 1.939, 23.656], [4.444, 0.937, 20.065], [6.243, 2.251, 19.411], [9.721, 3.233, 23.283], [2.723, 9.954, 21.897], [9.724, 6.808, 19.505], [6.218, 3.23, 23.283], [7.635, 9.183, 16.345], [0.972, 7.187, 23.657], [9.724, 8.482, 23.285], [4.476, 10.459, 18.001], [2.722, 1.981, 21.698], [4.567, 9.812, 16.162], [4.471, 0.567, 22.183], [4.469, 5.816, 22.176], [7.754, 9.954, 18.289], [6.224, 7.228, 21.694], [4.495, 6.5, 20.013], [7.967, 1.934, 23.654], [1.065, 9.914, 18.344], [9.964, 5.599, 17.91], [2.679, 2.088, 19.502], [7.972, 7.184, 23.65], [0.971, 5.82, 22.18], [6.343, 7.197, 19.523], [0.967, 4.381, 23.709], [5.876, 9.068, 18.853], [4.39, 2.224, 18.043], [2.967, 4.017, 19.263], [4.47, 4.375, 23.704], [1.331, 4.696, 18.108], [8.314, 8.208, 19.08], [9.727, 1.983, 21.699], [2.722, 8.48, 23.283], [6.415, 0.902, 17.845], [5.841, 4.121, 18.938], [0.708, 8.237, 19.372], [9.647, 0.334, 18.146], [7.97, 4.377, 23.705], [7.929, 5.93, 20.068], [9.724, 9.954, 21.896], [3.067, 8.983, 18.598], [1.064, 5.842, 20.03], [6.22, 4.701, 21.891], [2.66, 7.248, 19.516], [7.778, 6.232, 15.295], [4.473, 7.182, 23.65], [2.72, 7.231, 21.696], [9.732, 7.233, 21.697], [2.682, 6.268, 17.776], [7.97, 5.816, 22.178], [0.851, 9.382, 16.508], [2.718, 4.703, 21.894], [7.971, 0.566, 22.183], [4.474, 9.624, 23.708], [7.97, 9.626, 23.709], [0.974, 9.629, 23.713], [4.349, 4.175, 17.529], [6.345, 0.348, 14.671], [10.233, 8.014, 13.748], [6.226, 8.27, 13.482], [2.236, 1.677, 15.316], [6.98, 10.045, 10.987], [1.153, 2.768, 11.967], [9.627, 9.779, 15.226], [2.719, 8.164, 15.723], [7.663, 4.657, 17.381], [6.174, 4.081, 13.948], [0.283, 2.47, 14.162], [6.243, 6.54, 17.617], [9.324, 5.857, 13.654], [8.41, 3.81, 14.038], [2.454, 0.835, 17.852], [7.88, 0.672, 20.074]]}, "structure_after_r2SCAN": {"cell_angstrom": [10.5, 10.5, 29.0], "elements": "Si Si Si O O Si O Si O O O O O Si O Si O Si O O O Si O O Si O O O O O Si Si Si O Si Si O Si O O O O Si O Si O O O O O Si Si O O O Si Si O O O Si O O Si O O O O O O O O O O Hf O Hf Hf Hf O O Hf O O O O O O Hf Hf O Hf Hf O O Hf Hf O O Hf Hf Hf O O O Hf O Hf O Hf Hf O O O O O Hf O O Hf O O O O O O O O O O Hf O O O O O Hf O O Hf O O O Hf Sr O O Sr O Sr Ca Sr Ca Ca O O Ca O O O", "tags": "0111111110000101010111011111001000110011111001111100000000010000100101112111222211211221122121221212212121112212111211221111212112112221212222211111111111111111", "positions_angstrom": [[6.223, 4.49, 6.656], [6.395, 4.259, 9.763], [8.562, 2.462, 10.858], [4.84, 6.517, 14.602], [8.25, 7.604, 11.489], [1.163, 5.656, 10.929], [0.89, 5.042, 9.438], [9.389, 8.442, 12.327], [0.212, 5.1, 12.056], [4.187, 0.811, 6.005], [7.568, 8.087, 6.107], [6.368, 3.982, 8.183], [7.666, 4.291, 5.908], [4.904, 7.131, 13.095], [9.73, 7.758, 7.588], [4.597, 1.385, 12.16], [4.166, 2.169, 8.199], [9.369, 2.261, 13.997], [9.373, 4.705, 7.842], [8.871, 0.988, 14.808], [4.431, 10.345, 12.809], [3.037, 9.488, 12.74], [4.89, 8.663, 6.46], [2.046, 9.831, 13.931], [7.027, 8.67, 11.924], [6.795, 5.802, 9.957], [5.706, 7.922, 11.124], [5.936, 1.966, 12.81], [3.679, 10.112, 8.298], [10.27, 10.38, 7.315], [7.386, -0.004, 9.505], [9.988, 9.17, 8.329], [6.169, 7.696, 6.916], [6.127, 0.39, 8.48], [5.807, 7.059, 9.781], [4.126, 5.268, 10.88], [9.416, 6.224, 5.558], [9.2, 7.764, 6.053], [9.853, 3.164, 10.151], [2.618, 4.943, 11.268], [3.492, 7.904, 12.895], [10.358, 9.265, 11.304], [1.214, 8.798, 10.545], [8.571, 9.499, 9.006], [10.389, 3.931, 8.855], [4.291, 6.415, 9.718], [8.183, 1.364, 9.778], [7.373, 3.54, 10.824], [1.413, 7.225, 10.79], [9.104, 2.049, 12.304], [9.216, 4.729, 6.212], [3.746, 9.859, 6.678], [6.428, 7.874, 8.539], [5.076, 3.48, 6.05], [2.205, 9.547, 6.138], [0.645, 10.102, 5.982], [0.906, 2.618, 6.313], [0.977, 9.071, 8.949], [0.717, 1.18, 5.51], [4.904, 3.961, 10.359], [3.995, 2.358, 6.579], [5.842, 6.102, 6.617], [2.51, 2.918, 6.187], [4.596, 0.791, 8.961], [4.513, 1.092, 10.528], [0.59, 2.769, 7.933], [10.373, 3.712, 5.636], [2.426, 9.626, 11.214], [10.183, 8.895, 5.287], [8.243, 9.469, 12.947], [3.291, 2.158, 12.674], [4.937, 5.715, 12.243], [9.857, 4.288, 21.401], [8.291, 2.513, 18.314], [6.488, 7.331, 15.593], [2.617, 3.605, 16.196], [1.108, 0.153, 21.694], [6.357, 8.061, 22.791], [2.853, 2.815, 22.794], [6.357, 9.535, 21.402], [5.721, 3.617, 15.736], [9.772, 1.452, 19.045], [6.356, 1.563, 21.209], [1.155, 0.353, 19.603], [0.803, 2.496, 18.264], [4.605, 1.518, 23.166], [1.106, 1.523, 23.167], [4.578, 0.476, 19.57], [6.363, 1.854, 18.919], [9.856, 2.817, 22.794], [2.858, 9.538, 21.408], [9.867, 6.423, 19.004], [6.353, 2.814, 22.793], [7.816, 8.861, 15.965], [1.106, 6.771, 23.167], [9.86, 8.066, 22.796], [4.628, 9.98, 17.609], [2.857, 1.565, 21.208], [4.92, 9.108, 15.851], [4.606, 0.151, 21.693], [4.604, 5.4, 21.687], [7.903, 9.551, 17.876], [6.36, 6.812, 21.204], [4.63, 6.03, 19.55], [8.102, 1.518, 23.165], [1.202, 9.433, 17.974], [10.13, 5.285, 17.326], [2.829, 1.671, 18.992], [8.107, 6.768, 23.16], [1.106, 5.404, 21.691], [6.488, 6.734, 19.058], [1.102, 3.965, 23.22], [6.042, 8.638, 18.47], [4.497, 1.895, 17.62], [3.053, 3.608, 18.828], [4.605, 3.959, 23.215], [1.446, 4.295, 17.638], [8.452, 7.774, 18.579], [9.862, 1.567, 21.21], [2.857, 8.064, 22.794], [6.511, 0.466, 17.358], [6.001, 3.738, 18.563], [0.882, 7.851, 19.137], [9.815, -0.099, 17.692], [8.105, 3.961, 23.216], [8.106, 5.509, 19.574], [9.859, 9.538, 21.407], [3.209, 8.52, 18.162], [1.176, 5.401, 19.522], [6.356, 4.285, 21.402], [2.795, 6.811, 19.098], [7.639, 6.043, 14.776], [4.608, 6.766, 23.16], [2.855, 6.815, 21.207], [9.867, 6.817, 21.208], [2.902, 5.845, 17.358], [8.105, 5.4, 21.689], [0.812, 8.52, 16.341], [2.853, 4.287, 21.405], [8.106, 0.15, 21.694], [4.608, 9.208, 23.218], [8.105, 9.21, 23.219], [1.109, 9.213, 23.224], [4.499, 3.994, 17.205], [6.586, 0.274, 14.596], [10.178, 7.728, 13.499], [6.199, 8.158, 13.351], [2.516, 1.565, 15.014], [6.864, 9.987, 10.933], [1.221, 2.732, 11.854], [9.892, 9.482, 14.996], [2.83, 7.698, 15.489], [7.782, 4.22, 16.774], [6.34, 4.097, 13.716], [0.466, 2.48, 14.07], [6.219, 6.11, 17.171], [9.678, 5.578, 14.016], [8.542, 3.592, 14.404], [2.621, 0.319, 17.342], [8.02, 0.298, 19.59]]}, "run_times": ["melt and quench of 2 cells with the learned potential PET-MAD, 64 runs (160 atoms): 1,929 to 5,325 s each on 4 vCPUs (AMD EPYC, Intel Xeon).", "r²SCAN relaxation, 127 runs (160 atoms): 106 to 887 s each on 16 vCPUs (AMD EPYC, Intel Xeon).", "HSE06 single point, 4 runs (160 atoms): 398 to 723 s each on 16 vCPUs (AMD EPYC, Intel Xeon)."]}